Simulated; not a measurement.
{"formula": "Cs2PbUS4", "space_group": "P2/m", "property": "effective masses", "method": {"name": "r²SCAN+rVV10 without spin–orbit coupling or phonons, as the bare bands' conductivity masses, averaged over each edge's carriers at 300 K", "program": "The DFT code and BoltzTraP2 26.3.1"}, "notes": ["A carrier's mass is the harmonic mean over directions.", "The distance to the next band is the least at one k-point, among the states within 0.1 eV of the edge.", "The moments are held in their order, which a real crystal may have lost at 300 K. Another order, even of nearly the same energy, can halve or double a heavy mass.", "Values are capped at 50 mₑ. A heavier mass is only rough, and the interpolation's noise can make it far too light.", "In reality an actinide's 5f bands are much changed by spin–orbit coupling and by correlation, which are left out, so the figures for any edge that is made of them are only a rough guide.", "The remaining notes are on the crystal's structure and ground state.", "A partly filled 5f shell has several states in r²SCAN, and a calculation can end in one that is up to 0.1 eV per atom above the lowest, with another gap and another ranking of the magnetic orders.", "The ground state's moments on uranium are the spins alone, without the orbital moments that spin–orbit coupling brings. The real moments on uranium, and their order, may be quite different, or they may vanish.", "r²SCAN puts the filled 5f levels of uranium too high and the empty ones too low, so the real gap may be much wider than r²SCAN's.", "r²SCAN+rVV10 can choose the wrong magnetic order, or give one to a crystal that really has none."], "caution": "Some of these results are doubtful; see the notes after them.", "values": {"electron_mass_mₑ": 5.1, "electron_masses_by_direction_mₑ": {"along b": 2.7, "along c": 4.6, "normal to the bc plane": "over 50"}, "electron_density_of_states_mass_mₑ": 3.9, "effective_density_of_conduction_states_at_300_K_per_cm3": 1.9e+20, "distance_to_the_next_conduction_band_of_its_spin_eV": 0.09, "hole_mass_mₑ": 2.6, "hole_masses_by_direction_mₑ": {"along b": 0.88, "along c": "over 50", "normal to the bc plane": "over 50"}, "hole_density_of_states_mass_mₑ": 5.3, "effective_density_of_valence_states_at_300_K_per_cm3": 3e+20, "distance_to_the_next_valence_band_of_its_spin_eV": 0.3}, "structure": {"cell": {"a": 7.349, "b": 4.211, "c": 8.295, "beta": 106.66}, "sites": [["Cs", "1a", 0, 0, 0], ["Cs", "1e", 0.5, 0.5, 0], ["Pb", "1f", 0, 0.5, 0.5], ["U", "1g", 0.5, 0, 0.5], ["S", "2m", 0.2592, 0, 0.6881], ["S", "2n", 0.2916, 0.5, 0.3158]], "relaxed_in": "r²SCAN+rVV10", "starting_structure": "a calculated one from the Alexandria database"}, "ground_state": {"method": "r²SCAN+rVV10", "program": "dft", "energy_above_hull_meV_per_atom": 0, "magnetic_order": "antiferromagnetic", "kind_of_order_is_decided_in_this_method": false}, "notes_on_the_results": {"notes": ["Electrons: 2.72 mₑ along b, 4.63 along c and 210 normal to the bc plane, with a harmonic mean of 5.10. Their density-of-states mass, with all bands and valleys, is 3.86 mₑ. At the edge's own wavevector, the next band of its spin lies 0.15 eV higher. Among the states within 0.1 eV of the edge, that vertical distance falls to about 0.09 eV.", "Holes: 0.88 mₑ along b, 320 along c and 43000 normal to the bc plane, with a harmonic mean of 2.62. Their density-of-states mass, with all bands and valleys, is 5.25 mₑ. At the edge's own wavevector, the next band of its spin lies 0.40 eV lower. Among the states within 0.1 eV of the edge, that vertical distance falls to about 0.30 eV.", "The gap of these bands, 0.72 eV, is well under HSE06's, 2.42, so their edges may be other states than the real ones, or have other shapes.", "The magnetic cell is twice as large as the crystal's primitive cell. That folds the bands, so the next band can be the same one, brought from another wavevector.", "The remaining notes are on the crystal's structure and ground state.", "The magnetic order is undecided, since the lowest states are too close to rank with confidence.", "The gap depends on the order: in r²SCAN+rVV10 and on the same k-points, another state, with a net moment of 2.0 μB per formula unit, has a gap that is 0.05 eV narrower."], "on_the_method": {"known_error": "We have no test on magnets or on bands as narrow as its electrons', whose masses depend strongly on the functional, and whose real carriers often hop as small polarons."}}, "run_times": {"this_property": ["r²SCAN+rVV10 single point with band energies, 6 runs (16 atoms, 80 k-points, spin-polarised): from 27 s (bands at 140 k-points) to 93 s (bands at 320 k-points) on 16 vCPUs, summing to 4.2 min.", "BoltzTraP2, band interpolation and Boltzmann transport (16 atoms, 10 bands, 301 irreducible k-points): 6 s on 4 vCPUs (AMD EPYC).", "Together these used 68 vCPU-minutes."]}}